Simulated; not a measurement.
{"material": "amorphous As₁₃Ge₁₀Te₇₇", "family": "infrared chalcogenide glasses", "design": {"base": "Te", "second": "As", "second_percent": 13, "third": "Ge", "third_percent": 10, "fourth": null, "fourth_percent": 0}, "nominal_atomic_percent": {"As": 13.0, "Ge": 10.0, "Te": 77.0}, "method": "One cell of this glass, which learned potentials quenched from the melt and DFT then relaxed. One cell's values scatter about the glass's. The melts were cooled under a load, which was chosen to bring six trial glasses near their measured densities. So fast a quench leaves more disorder than a real glass has, and the composition may really crystallise or unmix. VASP then calculated the cells in r²SCAN+rVV10 at one k-point, without spin. A cell counts as relaxed if no force is over 0.15 eV/Å. A learned potential proposes how the ions follow a strain or a field, and directions in which it slides are pinned. That can leave one cell's modulus a fifth too high. The moduli are Voigt's averages, an upper bound. Neighbours are counted within 0.4 Å of the sum of their covalent radii but not across four-membered rings, and their means are over the atoms. The mean bond length averages each kind of bond's median. The formation energy is from the elements' crystals and molecules, whose runs had their own cutoff and k-meshes, with no correction. The electrons' responses are plain r²SCAN's. The spectrum is of independent electrons on a finer mesh, with the empty bands raised by HSE06's shift. Tauc's line is fitted where α is 100,000 to 400,000 per cm. The index is at 1550 nm, from that spectrum alone. The index leaves out the defects' absorption, below the Tauc gap or under 0.25 eV in r²SCAN. A nearly gapless cell's index can be a fifth from the others'.", "check_against_measurements": {"summary": "Against measurements on chalcogenide films and glasses, this method's mean error, and its root-mean-square error in a change, were: density 3% low and 4% (32 cases, and 1 with no value); Young's modulus 14% low and 20% (32 cases); index 7% high and 11% (18 cases); dielectric constant κ 4% high and 24% (8 cases, and 2 with no value); Tauc gap 22% low and 29% (27 cases). Over amorphous materials of all sorts, they were 1% high and 2% for 50 bond lengths, and 1% high and 13% for 53 coordination numbers. Between like materials the Tauc gap did no better than predicting no change. There were too few cases to judge dielectric constant κ. No formation energy or thermal conductivity was compared.", "properties": {"density": {"bar": "met", "least_change_taken_as_resolved": "10%"}, "Young's modulus": {"bar": "missed, with an error in a change of 20%, against a bar of 13% and 44% for predicting no change", "least_change_taken_as_resolved": "22%"}, "refractive index": {"bar": "missed, with an error in a change of 11%, against a bar of 3.5% and 22% for predicting no change", "least_change_taken_as_resolved": "13%"}, "mean bond length": {"bar": "missed, with an error in a change of 2.7% among films, against a bar of 2% and 22% for predicting no change", "least_change_taken_as_resolved": "4%"}, "mean coordination number": {"bar": "missed, with an error in a change of 13% (15% among films), against a bar of 10% and 69% for predicting no change", "least_change_taken_as_resolved": "17%"}}, "failed": {"Tauc gap, between like materials": "an error in a change of 29%, against a bar of 9% and 24% for predicting no change"}}, "atoms_in_the_cell": {"As": 14, "Ge": 10, "Te": 79}, "density_g_per_cm3": 5.43, "youngs_modulus_gpa": 16.889, "mean_coordination": 2.485, "mean_bond_length_angstrom": 2.72, "formation_energy_ev_per_atom": 0.099, "refractive_index": 4.491, "tauc_gap_ev": 0.671, "bulk_modulus_gpa": 15.873, "shear_modulus_gpa": 6.385, "hse06_gap_between_levels_at_gamma_ev": 0.316, "failures": ["It gave no response to a field. Its gap in r²SCAN is under 0.25 eV, which is too narrow for a finite field."], "structure_from_the_learned_potential": {"cubic_cell_side_angstrom": 15.171, "positions_angstrom": {"As": [[3.87, 7.748, 8.887], [14.03, 13.022, 1.983], [9.919, 12.036, 10.0], [6.612, 6.739, 6.796], [2.595, 12.146, 3.068], [2.969, 5.376, 2.974], [9.755, 0.508, 8.209], [9.89, 2.423, 4.3], [10.38, 2.053, 12.429], [2.753, 14.612, 2.913], [2.748, 14.603, 0.438], [9.146, 15.145, 11.958], [13.743, 9.745, 3.799], [13.833, 12.153, 4.273]], "Ge": [[9.106, 9.353, 6.716], [3.127, 10.9, 11.499], [14.831, 10.941, 9.953], [3.546, 8.462, 11.233], [13.772, 7.808, 11.905], [9.795, 10.186, 12.978], [8.315, 11.621, 1.441], [1.834, 6.371, 9.368], [13.109, 5.757, 0.084], [9.902, 14.013, 14.052]], "Te": [[1.415, 7.097, 11.864], [4.49, 11.8, 13.522], [5.204, 0.277, 7.661], [5.869, 12.762, 4.985], [1.415, 1.409, 12.657], [11.182, 14.309, 10.583], [13.197, 3.768, 5.713], [0.493, 0.754, 0.167], [3.907, 9.064, 4.898], [4.126, 6.421, 5.844], [5.481, 7.875, 12.839], [14.275, 4.059, 11.551], [0.967, 11.776, 1.074], [7.65, 13.781, 0.231], [5.483, 14.666, 2.788], [8.349, 9.544, 15.128], [6.358, 7.096, 2.245], [4.125, 9.323, 14.752], [11.683, 9.587, 2.223], [6.903, 4.054, 13.441], [7.066, 2.054, 9.409], [8.667, 13.239, 7.979], [8.856, 5.889, 1.624], [14.003, 9.314, 14.125], [10.846, 3.86, 8.761], [11.882, 4.546, 1.965], [11.019, 11.147, 6.627], [2.074, 3.822, 9.153], [8.526, 9.028, 10.098], [2.11, 8.363, 2.903], [8.673, 8.397, 4.326], [0.762, 2.936, 5.215], [11.697, 7.659, 14.126], [11.53, 12.025, 13.786], [2.613, 3.785, 13.363], [8.686, 6.165, 14.067], [5.804, 5.952, 9.21], [9.176, 2.305, 14.809], [0.698, 7.212, 5.601], [3.917, 14.737, 11.589], [4.564, 5.501, 0.883], [11.345, 0.569, 0.211], [1.126, 4.239, 1.407], [3.468, 11.718, 9.045], [13.957, 12.932, 8.462], [5.872, 13.682, 9.811], [8.012, 11.882, 11.822], [7.966, 2.355, 2.635], [14.763, 6.484, 8.098], [12.185, 0.53, 6.874], [3.705, 2.792, 3.756], [8.211, 1.119, 5.953], [5.832, 0.97, 13.162], [8.837, 3.704, 10.99], [4.592, 1.433, 0.519], [4.762, 3.225, 6.238], [8.951, 13.866, 4.472], [11.303, 0.161, 3.908], [9.757, 7.271, 8.156], [13.219, 3.495, 14.051], [10.681, 12.163, 2.474], [14.857, 0.127, 2.949], [13.099, 1.948, 9.23], [0.315, 6.796, 0.462], [4.119, 3.712, 10.979], [2.311, 0.336, 8.595], [12.96, 9.202, 6.273], [1.093, 11.905, 5.196], [6.964, 10.14, 7.995], [13.792, 5.865, 4.043], [14.973, 14.938, 10.075], [1.445, 9.798, 8.436], [12.688, 9.57, 10.239], [9.936, 6.007, 5.052], [6.5, 10.737, 3.158], [12.209, 5.628, 10.61], [7.455, 4.557, 5.603], [0.732, 11.603, 12.244], [1.056, 0.331, 6.112]]}}, "structure_relaxed_by_dft": {"cubic_cell_side_angstrom": 15.362, "positions_angstrom": {"As": [[3.782, 8.099, 9.212], [14.167, 13.84, 2.317], [10.113, 12.002, 9.859], [6.479, 6.803, 6.824], [2.511, 12.629, 3.284], [3.0, 5.522, 3.045], [9.991, 0.291, 8.195], [10.141, 2.42, 4.657], [10.473, 1.916, 12.546], [3.007, 15.058, 2.966], [2.974, 14.889, 0.484], [9.31, 15.116, 11.998], [14.223, 10.468, 3.807], [13.92, 12.815, 4.565]], "Ge": [[9.384, 9.305, 6.417], [2.987, 11.069, 11.797], [14.903, 10.93, 10.181], [3.466, 8.635, 11.625], [13.891, 7.646, 12.076], [9.955, 10.038, 13.061], [8.498, 11.578, 1.231], [1.955, 6.429, 9.632], [13.166, 5.64, 0.07], [9.939, 14.022, 14.146]], "Te": [[1.44, 7.055, 12.154], [4.52, 12.094, 13.628], [5.279, 0.028, 7.492], [5.033, 13.3, 5.611], [1.69, 1.194, 12.716], [11.392, 14.127, 10.759], [13.657, 4.081, 6.13], [0.786, 1.027, 0.233], [4.185, 9.131, 4.795], [3.908, 6.741, 6.211], [5.435, 8.085, 13.253], [14.427, 3.757, 11.673], [0.727, 12.33, 1.391], [7.619, 13.688, 0.014], [5.636, 14.608, 3.157], [8.424, 9.42, 15.228], [6.217, 6.856, 2.355], [4.16, 9.749, 15.078], [11.984, 9.922, 2.554], [7.122, 4.091, 13.446], [7.286, 1.322, 9.998], [8.861, 13.286, 7.855], [8.184, 5.087, 1.554], [13.994, 9.151, 14.301], [11.057, 3.607, 8.844], [12.087, 4.394, 2.082], [11.23, 11.14, 6.536], [2.44, 3.899, 9.319], [7.239, 9.239, 10.185], [1.994, 8.697, 3.171], [8.602, 8.703, 3.942], [1.038, 3.673, 6.081], [11.667, 7.46, 14.211], [11.58, 11.976, 14.04], [2.74, 3.564, 13.603], [8.624, 6.398, 13.964], [6.06, 6.556, 9.449], [9.263, 2.226, 14.872], [0.662, 7.526, 5.576], [4.006, 14.997, 11.479], [4.044, 6.139, 0.694], [11.411, 0.408, 0.053], [0.585, 4.618, 2.402], [3.23, 11.936, 9.37], [14.132, 12.948, 8.629], [6.146, 13.833, 9.694], [8.216, 11.801, 11.706], [8.157, 2.537, 2.929], [15.13, 7.11, 8.415], [12.367, 0.329, 6.873], [4.364, 3.205, 3.133], [8.452, 1.093, 6.143], [6.074, 0.839, 13.023], [8.792, 3.53, 11.093], [5.04, 1.218, 0.386], [4.658, 3.052, 5.878], [9.63, 13.695, 4.072], [11.552, 0.358, 3.703], [10.155, 6.977, 7.348], [13.483, 3.338, 14.258], [10.992, 12.443, 1.868], [15.283, 0.752, 2.98], [13.35, 1.736, 9.134], [15.338, 6.979, 0.737], [4.301, 4.095, 11.391], [2.303, 0.187, 8.542], [13.484, 9.484, 6.169], [1.023, 12.808, 5.465], [7.169, 10.213, 7.603], [13.693, 5.967, 4.057], [15.289, 14.992, 10.111], [1.4, 9.809, 8.619], [12.762, 9.542, 10.49], [10.625, 6.009, 4.804], [7.358, 11.232, 3.586], [12.357, 5.303, 10.683], [7.079, 4.241, 6.489], [0.534, 11.666, 12.478], [1.141, 0.808, 6.066]]}}, "run_times": ["melt and quench on a learned NEP in LAMMPS, and an anneal on PET-MAD-S 1.6, 6 runs (97 to 103 atoms): 1,032 to 1,193 s each on 4 vCPUs (AMD EPYC).", "r²SCAN+rVV10 relaxation in VASP, 6 runs (97 to 103 atoms): 824 to 4,047 s each on 16 vCPUs (AMD EPYC, Intel Xeon).", "a step, with no result, 4 runs: 77 to 9,850 s each on 16 vCPUs (AMD EPYC, Intel Xeon).", "r²SCAN+rVV10 elastic constants in VASP, 6 runs (97 to 103 atoms): 1,019 to 2,118 s each on 16 vCPUs (AMD EPYC).", "HSE06 levels in VASP, 4 runs (97 to 103 atoms): 180 to 286 s each on 16 vCPUs (AMD EPYC).", "r²SCAN optical spectrum in VASP, 4 runs (97 to 103 atoms): 369 to 1,272 s each on 16 vCPUs (AMD EPYC, Intel Xeon)."]}